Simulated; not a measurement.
{"formula": "CrPt3", "space_group": "Pm-3m", "property": "pair of antisites", "of": {"defect": "Cr and Pt on each other's sites", "charge": 0}, "method": {"name": "r²SCAN supercell, relaxed in a fixed cell", "program": "dft", "known_error": "It wasn't checked against measurement; in seven tests a larger cell changed it by up to 0.34 eV, and may change it by more where the two atoms aren't neighbours or leave their sites."}, "notes": ["Two nearby atoms of unlike elements, from among Cr and Pt, were exchanged in an antiferromagnetic supercell of 80 atoms that repeats every 8.7 Å, and all atoms were relaxed in the fixed cell.", "The values leave out spin–orbit coupling.", "The remaining notes are on the crystal's structure and ground state.", "A non-collinear magnetic order, of which none was calculated, may be lower.", "r²SCAN can give a metal moments that are too large, or that the real one lacks, and can choose the wrong order."], "caution": "The crystal's structure or ground state is in some doubt; see the notes after the results.", "values": {"energy_to_exchange_two_nearby_atoms_eV": 0.58}, "structure": {"cell": {"a": 3.9}, "sites": [["Cr", "1a", 0, 0, 0], ["Pt", "3c", 0, 0.5, 0.5]], "relaxed_in": "r²SCAN", "starting_structure": "a measured one from the Crystallography Open Database"}, "ground_state": {"method": "r²SCAN", "program": "dft", "energy_above_hull_meV_per_atom": 0, "magnetic_order": "antiferromagnetic", "kind_of_order_is_decided_in_this_method": false}, "notes_on_the_results": {"notes": ["The cheapest pair is Cr–Pt (2.74 Å), whose exchange takes 0.58 eV.", "The mean distance to the atoms that were nearest to each site goes from 2.76 to 2.77 Å with Pt on Cr's site (11 Pt and 1 Cr) and from 2.75 to 2.73 Å with Cr on Pt's site (9 Pt and 3 Cr).", "The exchanged atoms' moments: Cr +3.0 μB, against −3.1 on its own site. Each is counted in a sphere whose size follows the atom's shortest bond, so part of a change can come from that. It has a net moment of 5.88 μB.", "A learned potential (PET-OMat) gave DFT its first guesses, and found no other low minimum by pushing the atoms around this pair, leaving aside any in which it goes back. Also relaxed: Cr–Pt (2.75 Å), 0.26 eV higher; Cr–Pt (2.79 Å), 0.34 eV higher.", "The remaining notes are on the crystal's structure and ground state.", "Learned potentials relaxed some other structures of this formula and put them higher, and DFT didn't calculate them, so one may still be lower.", "The magnetic order is undecided, since the lowest states are too close to rank with confidence.", "In its magnetic order, a distortion strains the crystal by up to 0.5% and shifts atoms by up to 0.04 Å, which is averaged out in the structure that is given."]}, "run_times": {"this_property": ["The learned potential PET-OMat, relaxations of a supercell with an antisite pair (80 atoms, 3 defect positions): 22 s on 16 vCPUs (Intel Xeon).", "r²SCAN relaxation in a fixed cell, 6 runs (80 atoms, 18 k-points, spin-polarised): from 5.2 min to 6.8 min (both of those: 4 steps) on 16 vCPUs (AMD EPYC), summing to 37 min.", "r²SCAN single point, 10 runs (spin-polarised): from 3.1 min (16 atoms, 700 k-points) to 4.8 min (80 atoms, 18 k-points) on 16 vCPUs (AMD EPYC), summing to 41 min.", "r²SCAN single point (16 atoms, 90 k-points, spin-polarised): 43 s on 4 vCPUs (AMD EPYC).", "r²SCAN single point (80 atoms, 140 k-points, spin-polarised): 20 min on 32 vCPUs (Intel Xeon).", "Together these used 32 vCPU-hours.", "Its runs, timed or not, include those on the perfect crystal."]}}